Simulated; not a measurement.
{"title": "A matched pair for the selective deposition of Ru: Ru(EtCp)₂, with aniline as the inhibitor, on W₂N(001) and on SiOCH", "precursor": "Ru(EtCp)₂ [bis(ethylcyclopentadienyl)ruthenium]", "inhibitor": "aniline", "series": ["Selective deposition: Ru(EtCp)₂ [bis(ethylcyclopentadienyl)ruthenium], after aniline, on two surfaces. The first is each member in turn, and the second is methylated amorphous SiO₂ (a model of SiOCH), with 2.8 Si–CH₃ and 1.4 OH per nm²"], "method": "Plane-wave PAW DFT, on periodic slabs. Learned potentials quenched any glass and proposed the poses and paths, and r²SCAN+rVV10 refined the lowest, so it gives the structures, bond lengths and charges. The other functionals' energies are single points on those structures, with hybrids only where the slab has a gap. A lower pose or path may exist, and only a few sorts of first reaction were searched. On a layer those were up to three sorts at what is left of the surface, and one attack on the inhibitor.", "known_errors": "Such calculations failed our test of whether they predict a measured selectivity. A kinetic rule, which we fixed beforehand, turned their energies into a call of growth on one surface, on the other, or with no selectivity. It was right for 22 of 50 published cases (44%), where always saying “no selectivity” is right for 25. Of the 25 selective cases it got 6 and had 3 backwards, and it called 9 of the other 25 selective. Where all the functionals agreed it was right for 19 of 38. On 24 further cases it got 11, as does that same guess. This tests the slabs, the energies and that rule together, and says nothing of any one energy's accuracy. The simpler comparisons of rates that are given here weren't tested themselves, and neither they nor the methods' agreement should be read as a forecast of whether or where a film grows. Each surface is one small, ideal patch, which is taken to stay as it is. A rate is that of the most reactive site that was found, however scarce, so a face with few such sites can seem as reactive as one with many. Steps, grain boundaries, dirt, later reactions, the precursor's decomposition in the gas and the growth of nuclei are left out, so a ratio of first steps' rates isn't a film's selectivity. This method's transition states missed our check against measurements: r²SCAN+rVV10 put 18 of 19, mostly of small molecules on silicon and metals, lower against the gas than experiments do, and was off by 0.38 eV on average (76% of their mean size, or 3.7 decades in a rate at 250 °C), and rev-vdW-DF2 by 0.30 eV (59%). A second check judged r²SCAN+rVV10's mean errors by pass marks that we fixed beforehand. Its measurements are mostly of small molecules, and its desorptions mostly of weakly bound ones, near 200 K. The 55 free-energy barriers to desorption from metals were 22% off, mostly too high, which passes, but is no better than guessing one value for all (rev-vdW-DF2 was 30% off, mostly too low, and misses). Without Au and Ag r²SCAN+rVV10's error is 32%, which would miss. The 31 on bare oxides and graphite were 18% off, which passes (rev-vdW-DF2 was 29% off, and misses). The 20 prefactors of desorption were 1.5 decades off, mostly too high, which only just passes, but is no better than guessing one value for all. The 16 free-energy barriers to a first reaction on metals were 26% off, mostly too low, which misses (rev-vdW-DF2 was 26% off, mostly too low, and misses). The 14 free-energy barriers to a layer's decomposition on metals were 51% off, mostly too high, which misses, and is no better than guessing one value for all (rev-vdW-DF2 was 50% off, and misses). The worst was four times too high, in a perfect layer that left its fragments no free site, and 3 more layers gave no value. The 10 chances that a precursor reacts at a collision were 4.2 decades off, too high in 8, which misses, and is no better than guessing one value for all (rev-vdW-DF2 was 4.0 decades off, too high in 8, and misses). About half of those references are our estimates from the dose that saturates a face, whereas the calculation is for its best site. The 12 chances that H₂ or CH₄ reacts at a collision with a metal were 1.6 decades off, too high in 12, which passes (rev-vdW-DF2 was 1.0 decades off, too high in 10, and passes). The 43 full layers' densities were 27% off, which misses. On metals the outcome was right for 42 of 43 molecules that react on heating, and 18 of 27 that leave whole, which misses. Another 5 of its slowest cases hadn't ended. No rate was checked for a precursor of Mo, Ru or Hf, on a native oxide, or for any precursor on a layer. The W₂N(001) slab isn't in its lowest form. The values here count from the slab as it was prepared, unless they say otherwise. The SiOCH slab may not be in its lowest form. ", "definitions": "Energies are electronic ones, in eV, with no zero-point term. A binding energy, a top and a reaction energy count from the surface and the molecule apart, and are negative where they lie lower. A reaction's top is its highest saddle, or what stands in for one, and its products may lie higher still. Its barrier is that top above the whole molecule's bound state, as it's given. No barrier was searched between that state and the gas or a path's start, so the desorption barrier is taken as the binding's size. A reaction's values are those of the site where its path was followed, and its product may lie lower at another. A table of the fastest reaction's rates takes each method's own fastest at each temperature. But on a layer each reaction's way in from the gas was followed too, and gives the top where it's the harder step. A star marks what is bound to the surface, and ·H a molecule or ligand that has taken up a hydrogen.", "rates": {"about": "Rates are by transition-state theory, from each named method's energies on r²SCAN+rVV10's structures, with a value for each temperature. The spread is the range of the methods' logarithms. rev-vdW-DF2 and optB88-vdW are close kin, so their agreement shows little. Gases are ideal, with their translation, rigid rotation, symmetry number and spin. Calculated vibrations are r²SCAN+rVV10's harmonic ones, of the whole molecule and of the surface's light atoms that it engages. A small imaginary one counts as real, and any under 50 cm⁻¹ is raised to that. Estimated vibrations come from a rule of ours, which turns a gas's rigid motions into soft vibrations and is fitted to calculated ones, so their prefactors are only typical ones. On 919 calculated states, most of them outside that fit, it misses the free energy's thermal part by 12% on average (about 13-fold in a rate at 280 °C), and by far more with bulky ligands, so it's shifted to match a like calculated state where there is one. For a bulky precursor that is bonded or reacting on an insulator's layer, that shift instead comes from fits of ours to how tightly its structure is held, made on about 4,000 calculated states. With each face left out in turn, they miss those states' thermal part by 5% on average (about threefold in a rate at 250 °C). They're less sure in the most crowded states, and at a top that is no saddle. On a conductor's layer the same fits are used, and are less sure, since they were made on insulators. They're corrected there by half of their mean miss on the clean face, for that precursor or else for others. Every site is taken to cover 0.2 nm², to match the calculated one, to ignore its neighbours and to trap each molecule that strikes it while it's empty. Desorption follows from that by detailed balance. “At once” marks a constant over kT/h, about 10¹³ s⁻¹, where this theory fails and no spread is given. A reaction's rate is how fast an unreacted site is converted for good, if that were its only reaction. A product can fall back until its by-product leaves, or until a further step uses it up, which is assumed to take a second. Only the time that a site spends unreacted is counted, so a rate can exceed that step's. An H atom that splits off an arriving molecule on a metal is assumed not to return. The rate includes the wait for a molecule, so it can't exceed the collisions, and methods that all reach that limit may still differ on the barrier. Tunnelling, other conformers and a weakly bound molecule's free gliding are left out, so the spread isn't the whole error. These are single steps on an ideal face, and not rates of growth.", "celsius": [150, 250, 350], "pressures_Pa": {"precursor": 10, "inhibitor": 100}}, "surfaces": {"W₂N(001)": {"is": "bare tetragonal W₂N(001), of the β-Mo₂N type", "note": "This ordered crystal is a model of the cubic phase, whose N atoms are disordered.", "work_function_eV": {"r²SCAN+rVV10": 3.89}}, "SiOCH": {"is": "methylated amorphous SiO₂ (a model of SiOCH), with 2.8 Si–CH₃ and 1.4 OH per nm²", "note": "This is one patch of 1.5 nm² of one glass, whose sites differ from each other and from other patches'. It has strained small rings, and hollows about 5 Å deep. Its methyls are all on top, where a real low-k film also has them inside, and often pores.", "slab's_band_edges_from_the_vacuum_eV": {"r²SCAN+rVV10": {"highest_filled": -7.73, "lowest_empty": -1.43}, "HSE06-D3(BJ)": {"highest_filled": -8.57, "lowest_empty": -1.24}}}}, "precursor_on_the_clean_surfaces": {"W₂N(001)": {"cell": "1.46 nm², 96 atoms before the gas, 3×3 k-points and 510 eV", "doubts": ["Some of these results are doubtful; see the notes after them."], "whole_molecule": {"held_by": "1 bond between its Ru and the face's W, 8 bonds between its C and the face's W and 1 bond between its Ru and the face's N", "shortest_distances_Å": {"its Ru to the face's W": 2.4, "its C to the face's W": 2.23, "its Ru to the face's N": 2.14}, "its_most_stretched_bond": "Ru–C, by 90%", "bader_charge_of_the_bound_molecule_e": -1.88, "binding_energy_eV": {"r²SCAN+rVV10": -4.42, "rev-vdW-DF2": -3.61, "optB88-vdW": -3.62, "spread": "0.81 eV (18%)"}, "vibrations": "calculated", "desorption": {"log10_prefactor_per_second_at_250_C": 19.7, "log10_rate_constant_per_second": {"r²SCAN+rVV10": [-35.0, -24.5, -17.4], "rev-vdW-DF2": [-25.4, -16.8, -10.9], "optB88-vdW": [-25.5, -16.8, -11.0], "spread": [9.6, 7.7, 6.5]}}}, "fastest_reaction_by_r²SCAN+rVV10_at_250_C": {"equation": "Ru(EtCp)₂ → C₁₄H₁₇Ru* + H*, by C–H scission, on the face's metal atoms", "doubts": ["Some of these results are doubtful; see the notes after them."], "sort": "scission of one of its C–H bonds on the face's metal atoms", "lengths_at_its_top_Å": {"C–H, parting": 1.52}, "bader_charge_of_the_gas's_atoms_at_its_end_e": -2.36, "barrier_eV": {"r²SCAN+rVV10": 0.2, "rev-vdW-DF2": 0.2, "optB88-vdW": 0.21, "spread": "0.01 eV (5%)"}, "reaction_energy_eV": {"r²SCAN+rVV10": -4.94, "rev-vdW-DF2": -4.03, "optB88-vdW": -4.06, "spread": "0.91 eV (18%)"}, "vibrations": "calculated", "log10_prefactor_per_second_at_250_C": 13.3, "notes_on_the_results": {"doubts": ["On its path the molecule comes near its periodic image, so the values include that contact.", "Its reaction energy is that of a lower form of the product, to which no way was calculated."]}}, "log10_rate_of_the_fastest_reaction_per_site_per_second": {"r²SCAN+rVV10": [4.2, 4.1, 4.1], "rev-vdW-DF2": [4.2, 4.1, 4.1], "optB88-vdW": [4.2, 4.1, 4.1], "spread": [0.0, 0.0, 0.0]}, "other_reactions": [{"equation": "Ru(EtCp)₂ → C₁₄H₁₇Ru* + H*, by C–H scission, with the H going to the face's N", "doubts": ["Some of these results are doubtful; see the notes after them."], "r²SCAN+rVV10": {"reaction_energy_eV": -3.34}, "notes_on_the_results": {"doubts": ["At 250 °C its product mostly falls back.", "On its path the molecule comes near its periodic image, so the values include that contact."]}}], "notes_on_the_results": {"doubts": ["The bound molecule comes within 2.8 Å of its periodic image, so its energy includes that contact.", "The bound molecule has a bond far longer than in the gas (Ru–C, by 90%), so it's only loosely called whole. Its binding, and the barriers that count from it, are those of a molecule that has already opened or partly come apart."]}}, "SiOCH": {"cell": "1.45 nm², 109 atoms before the gas, 1×1 k-points and 540 eV", "whole_molecule": {"held_by": "no bond or hydrogen bond, going by distances", "shortest_distances_Å": {"its C to the face's H": 2.1}, "bader_charge_of_the_bound_molecule_e": 0.03, "binding_energy_eV": {"r²SCAN+rVV10": -0.84, "rev-vdW-DF2": -0.77, "optB88-vdW": -1.1, "HSE06-D3(BJ)": -0.97, "ωB97M-V": -0.9, "spread": "0.33 eV (39%)"}, "vibrations": "calculated", "desorption": {"log10_prefactor_per_second_at_250_C": 17.3, "log10_rate_constant_per_second": {"r²SCAN+rVV10": [8.6, 10.3, 11.4], "rev-vdW-DF2": [9.3, 10.9, 11.9], "optB88-vdW": [5.5, 7.8, 9.3], "HSE06-D3(BJ)": [7.0, 9.0, 10.3], "ωB97M-V": [7.8, 9.6, 10.8], "spread": [3.8, 3.1, 2.6]}}}, "fastest_reaction_by_r²SCAN+rVV10_at_250_C": {"equation": "O–H* + Ru(EtCp)₂ → O–Ru(EtCp)* + EtCpH", "doubts": ["Some of these results are doubtful; see the notes after them."], "sort": "exchange of its EtCp with the face's O–H", "lengths_at_its_top_Å": {"O–H, parting": 1.24, "H–C, forming": 1.35, "Ru–O, forming": 2.17}, "barrier_eV": {"r²SCAN+rVV10": 2.02, "rev-vdW-DF2": 1.98, "optB88-vdW": 1.91, "HSE06-D3(BJ)": 2.21, "ωB97M-V": 2.35, "spread": "0.44 eV (22%)"}, "reaction_energy_with_the_by_product_in_the_gas_eV": {"r²SCAN+rVV10": 1.98, "rev-vdW-DF2": 1.89, "optB88-vdW": 1.57, "HSE06-D3(BJ)": 1.96, "ωB97M-V": 2.02, "spread": "0.45 eV (23%)"}, "desorption_barrier_of_the_by_product_eV": {"r²SCAN+rVV10": 1.73, "rev-vdW-DF2": 1.62, "optB88-vdW": 1.71, "HSE06-D3(BJ)": 1.57, "ωB97M-V": 1.57, "spread": "0.16 eV (9%)"}, "vibrations": "calculated", "log10_prefactor_per_second_at_250_C": 12.2, "notes_on_the_results": {"doubts": ["A stretch of its way has no located saddle, and a higher one may lie there."]}}, "log10_rate_of_the_fastest_reaction_per_site_per_second": {"r²SCAN+rVV10": [-18.6, -14.5, -11.5], "rev-vdW-DF2": [-17.8, -13.6, -10.9], "optB88-vdW": [-13.9, -10.6, -8.3], "HSE06-D3(BJ)": [-18.7, -14.3, -11.4], "ωB97M-V": [-19.5, -15.1, -12.5], "spread": [5.6, 4.5, 4.2]}}}, "inhibitor_on_the_clean_surfaces": {"W₂N(001)": {"cell": "1.46 nm², 96 atoms before the gas, 3×3 k-points and 510 eV", "whole_molecule": {"held_by": "5 bonds between its C and the face's W", "shortest_distances_Å": {"its C to the face's W": 2.22}, "its_most_stretched_bond": "C–C, by 9%", "bader_charge_of_the_bound_molecule_e": -0.98, "binding_energy_eV": {"r²SCAN+rVV10": -3.53, "rev-vdW-DF2": -3.05, "optB88-vdW": -2.98, "spread": "0.55 eV (16%)"}, "vibrations": "calculated", "desorption": {"log10_prefactor_per_second_at_250_C": 19.1, "log10_rate_constant_per_second": {"r²SCAN+rVV10": [-22.9, -14.8, -9.4], "rev-vdW-DF2": [-17.2, -10.3, -5.6], "optB88-vdW": [-16.3, -9.5, -5.0], "spread": [6.6, 5.3, 4.4]}}}, "fastest_reaction_by_r²SCAN+rVV10_at_250_C": {"equation": "aniline → C₆H₆N* + H*, by C–H scission, on the face's metal atoms", "doubts": ["Some of these results are doubtful; see the notes after them."], "sort": "scission of one of its C–H bonds on the face's metal atoms", "lengths_at_its_top_Å": {"C–H, parting": 1.54}, "bader_charge_of_the_gas's_atoms_at_its_end_e": -1.52, "barrier_eV": {"r²SCAN+rVV10": 0.58, "rev-vdW-DF2": 0.57, "optB88-vdW": 0.65, "spread": "0.08 eV (14%)"}, "top_eV": {"r²SCAN+rVV10": -2.95, "rev-vdW-DF2": -2.48, "optB88-vdW": -2.33, "spread": "0.62 eV (21%)"}, "vibrations": "calculated", "log10_prefactor_per_second_at_250_C": 12.4, "notes_on_the_results": {"doubts": ["By r²SCAN+rVV10 at 250 °C its H could return within a second, so its rate holds only if that H is carried off.", "Its reaction energy is that of a lower form of the product, to which no way was calculated."]}}, "log10_rate_of_the_fastest_reaction_per_site_per_second": {"r²SCAN+rVV10": [5.4, 5.4, 5.3], "rev-vdW-DF2": [5.4, 5.4, 5.3], "optB88-vdW": [5.2, 5.4, 5.3], "spread": [0.2, 0.0, 0.0]}, "other_reactions": [{"equation": "aniline → NHPh* + H*, by N–H scission, on the face's metal atoms", "r²SCAN+rVV10": {"top_eV": -2.65}}]}, "SiOCH": {"cell": "1.45 nm², 109 atoms before the gas, 1×1 k-points and 540 eV", "whole_molecule": {"held_by": "1 hydrogen bond between its N and the face's H and 1 hydrogen bond between its H and the face's O", "shortest_distances_Å": {"its N to the face's H": 1.87, "its H to the face's O": 2.24}, "bader_charge_of_the_bound_molecule_e": 0.06, "binding_energy_eV": {"r²SCAN+rVV10": -0.93, "rev-vdW-DF2": -0.91, "optB88-vdW": -1.13, "HSE06-D3(BJ)": -1.05, "ωB97M-V": -0.98, "spread": "0.22 eV (24%)"}, "vibrations": "calculated", "desorption": {"log10_prefactor_per_second_at_250_C": 17.6, "log10_rate_constant_per_second": {"r²SCAN+rVV10": [7.8, 9.7, 10.9], "rev-vdW-DF2": [8.1, 9.9, 11.1], "optB88-vdW": [5.4, 7.8, 9.3], "HSE06-D3(BJ)": [6.3, 8.5, 9.9], "ωB97M-V": [7.2, 9.2, 10.5], "spread": [2.7, 2.1, 1.8]}}}, "fastest_reaction_by_r²SCAN+rVV10_at_250_C": {"equation": "aniline → NHPh* + H*, by N–H scission, opening one of the face's Si–O bonds", "doubts": ["Some of these results are doubtful; see the notes after them."], "sort": "scission of its N–H bond", "lengths_at_its_top_Å": {"N–H, parting": 1.48, "O–Si, parting": 1.95, "H–O, forming": 1.08, "N–Si, forming": 1.84}, "bader_charge_of_the_gas's_atoms_at_its_end_e": -0.11, "barrier_eV": {"r²SCAN+rVV10": 1.51, "rev-vdW-DF2": 1.56, "optB88-vdW": 1.6, "HSE06-D3(BJ)": 1.48, "ωB97M-V": 1.52, "spread": "0.12 eV (8%)"}, "top_eV": {"r²SCAN+rVV10": 0.58, "rev-vdW-DF2": 0.65, "optB88-vdW": 0.48, "HSE06-D3(BJ)": 0.43, "ωB97M-V": 0.53, "spread": "0.22 eV (38%)"}, "vibrations": "calculated", "log10_prefactor_per_second_at_250_C": 12.2, "notes_on_the_results": {"doubts": ["By r²SCAN+rVV10 at 250 °C its product mostly falls back, so its rate rests on the assumed further step, and would be higher if that is quicker."]}}, "log10_rate_of_the_fastest_reaction_per_site_per_second": {"r²SCAN+rVV10": [-7.3, -8.1, -7.2], "rev-vdW-DF2": [-9.6, -8.7, -7.4], "optB88-vdW": [-7.5, -7.0, -5.9], "HSE06-D3(BJ)": [-6.1, -7.3, -6.7], "ωB97M-V": [-6.7, -7.5, -7.1], "spread": [3.5, 1.7, 1.5]}, "other_reactions": [{"equation": "OH* + aniline → NHPh* + H₂O", "r²SCAN+rVV10": {"top_eV": 0.83, "reaction_energy_with_the_by_product_in_the_gas_eV": 0.24}}]}}, "inhibitor_layers": {"W₂N(001)": {"form": "a layer of C₆H₆N from aniline, held by N–W and C–W bonds (aniline → C₆H₆N* + ½ H₂)", "molecules_in_the_cell": 4, "molecules_per_nm2": 2.7, "height_Å": 3.0, "bonds_to_the_face": {"N–W": {"for_each_molecule": 1.2, "mean_Å": 2.16}, "C–W": {"for_each_molecule": 5.5, "mean_Å": 2.38}}, "share_of_the_face_hidden_from_above": 0.94, "widest_opening_from_above_Å": 1.5, "widest_opening_with_one_missing_Å": 4.9}, "SiOCH": {"form": "a layer of C₆H₆N and H from aniline, held by N–Si bonds, in which each molecule has opened one of the face's own bonds (aniline → C₆H₆N* + H*)", "doubts": ["Some of these results are doubtful; see the notes after them."], "height_Å": 5.3, "bonds_to_the_face": {"N–Si": {"for_each_molecule": 1.0, "mean_Å": 1.73}}, "hydrogen_bonds": {"the face's O–H to its N": {"for_each_molecule": 0.2, "mean_Å": 1.81}}, "share_of_the_face_hidden_from_above": 0.88, "widest_opening_from_above_Å": 2.2, "widest_opening_with_one_missing_Å": 3.1, "face's_protons_left_in_the_cell": {"O–H": 8}, "notes_on_the_results": {"doubts": ["By r²SCAN+rVV10 this form wouldn't be taken up in 100 s at 100 Pa and then stay for a second, between 100 and 300 °C, so the layer may not form.", "Its first molecule's energy is -0.95 eV in r²SCAN+rVV10, where the separate calculation of its reactions on the clean face gave -0.54, at another site or in another pose or cell.", "The layer with a hole lies 0.5 eV above the best packing of as many molecules, and one of its face's atoms is 3.3 Å from its place on the clean face. So the hole may be more reactive than a site that was never filled."]}}}, "precursor_on_a_full_layer": {"W₂N(001)": {"cell": "1.46 nm², with 148 atoms in the slab and its layer, 2×2 k-points and a cutoff of 510 eV", "not_searched": ["The clean face's reaction Ru(EtCp)₂ → C₁₄H₁₇Ru* + H*, by C–H scission, with the H going to the face's N wasn't searched here."], "whole_molecule": {"held_by": "no bond or hydrogen bond, going by distances", "shortest_distances_Å": {"its H to an inhibitor's H": 2.09}, "height_of_its_Ru_above_the_undisturbed_layer's_highest_heavy_atom_Å": 2.6, "bader_charge_of_the_bound_molecule_e": -0.01, "binding_energy_eV": {"r²SCAN+rVV10": -0.91, "rev-vdW-DF2": -0.79, "optB88-vdW": -1.07, "spread": "0.28 eV (31%)"}, "vibrations": "estimated", "desorption": {"log10_prefactor_per_second_at_250_C": 18.2, "log10_rate_constant_per_second": {"r²SCAN+rVV10": [8.7, 10.6, 11.8], "rev-vdW-DF2": [10.2, 11.8, 12.8], "optB88-vdW": [6.8, 9.0, 10.5], "spread": [3.4, 2.8, 2.3]}}}, "fastest_reaction_by_r²SCAN+rVV10_at_250_C": {"equation": "[C₆H₅N]H* + Ru(EtCp)₂ → [C₆H₅N]Ru(EtCp)* + EtCpH, where the inhibitor's group is in square brackets", "doubts": ["Some of these results are doubtful; see the notes after them."], "sort": "an attack at the inhibitor's own N–H", "lengths_at_its_top_Å": {"N–H, parting": 1.51, "H–C, forming": 1.22, "Ru–N, forming": 2.01}, "barrier_eV": {"r²SCAN+rVV10": 2.88, "rev-vdW-DF2": 2.64, "optB88-vdW": 2.54, "spread": "0.34 eV (12%)"}, "top_eV": {"r²SCAN+rVV10": 1.97, "rev-vdW-DF2": 1.85, "optB88-vdW": 1.47, "spread": "0.50 eV (25%)"}, "reaction_energy_with_the_by_product_in_the_gas_eV": {"r²SCAN+rVV10": 2.13, "rev-vdW-DF2": 1.96, "optB88-vdW": 1.73, "spread": "0.40 eV (19%)"}, "desorption_barrier_of_the_by_product_eV": {"r²SCAN+rVV10": 0.6, "rev-vdW-DF2": 0.56, "optB88-vdW": 0.74, "spread": "0.18 eV (30%)"}, "vibrations": "estimated", "log10_prefactor_per_second_at_250_C": 13.1, "notes_on_the_results": {"doubts": ["Other bonds changed too, or an inhibitor was pushed up, and the energies include that."]}}, "log10_rate_of_the_fastest_reaction_per_site_per_second": {"r²SCAN+rVV10": [-23.1, -19.0, -16.1], "rev-vdW-DF2": [-21.7, -17.8, -15.1], "optB88-vdW": [-17.1, -14.1, -12.0], "spread": [6.0, 4.9, 4.1]}, "other_reactions": [{"equation": "Ru(EtCp)₂ → C₁₄H₁₇Ru* + H*, by C–H scission, on the face's metal atoms", "doubts": ["Some of these results are doubtful; see the notes after them."], "r²SCAN+rVV10": {"top_eV": 3.27, "reaction_energy_eV": 2.69}, "notes_on_the_results": {"doubts": ["The search moved inhibitors by up to 2.0 Å across the face, and the energies include that. No barrier to those moves was calculated, so the layer may block more than this shows.", "Other bonds changed too, or an inhibitor was pushed up, and the energies include that."]}}]}, "SiOCH": "It wasn't calculated, since this layer isn't shown to stay at any of these temperatures, by any of the methods."}, "precursor_on_a_layer_with_one_molecule_missing": {"W₂N(001)": {"cell": "1.46 nm², with 135 atoms in the slab and its layer, 2×2 k-points and a cutoff of 510 eV", "not_searched": ["No further reaction was searched, since in the learned potential the precursor reacts freely with the face itself."], "whole_molecule": {"held_by": "bonding of its Ru to the face's W, bonding of its H to the face's W and bonding of its C to the face's W", "shortest_distances_Å": {"its C to the face's W": 2.47, "its H to the face's W": 2.01, "its Ru to the face's W": 2.76}, "height_of_its_Ru_above_the_undisturbed_layer's_highest_heavy_atom_Å": -1.1, "bader_charge_of_the_bound_molecule_e": -0.52, "binding_energy_eV": {"r²SCAN+rVV10": -1.19, "rev-vdW-DF2": -0.85, "optB88-vdW": -1.02, "spread": "0.34 eV (29%)"}, "vibrations": "estimated", "desorption": {"log10_prefactor_per_second_at_250_C": 18.9, "log10_rate_constant_per_second": {"r²SCAN+rVV10": [4.3, 7.2, 9.0], "rev-vdW-DF2": [8.4, 10.5, 11.8], "optB88-vdW": [6.4, 8.8, 10.4], "spread": [4.1, 3.3, 2.8]}}}, "fastest_reaction_by_r²SCAN+rVV10_at_250_C": {"equation": "Ru(EtCp)₂ → C₁₄H₁₇Ru* + H*, by C–H scission, on the face's metal atoms", "doubts": ["Some of these results are doubtful; see the notes after them."], "sort": "scission of one of its C–H bonds on the face's metal atoms", "lengths_at_its_top_Å": {"C–H, parting": 1.51}, "barrier_eV": {"r²SCAN+rVV10": 0.52, "rev-vdW-DF2": 0.49, "optB88-vdW": 0.51, "spread": "0.03 eV (6%)"}, "top_eV": {"r²SCAN+rVV10": -0.67, "rev-vdW-DF2": -0.37, "optB88-vdW": -0.51, "spread": "0.30 eV (45%)"}, "reaction_energy_eV": {"r²SCAN+rVV10": -1.23, "rev-vdW-DF2": -0.9, "optB88-vdW": -1.04, "spread": "0.33 eV (27%)"}, "vibrations": "estimated", "log10_prefactor_per_second_at_250_C": 12.7, "notes_on_the_results": {"doubts": ["By r²SCAN+rVV10 at 250 °C its H could return within a second, so its rate holds only if that H is carried off."]}}, "log10_rate_of_the_fastest_reaction_per_site_per_second": {"r²SCAN+rVV10": [4.2, 4.1, 3.9], "rev-vdW-DF2": [3.8, 2.8, 2.0], "optB88-vdW": [4.2, 3.9, 3.1], "spread": [0.4, 1.3, 1.9]}}, "SiOCH": "It wasn't calculated, since this layer isn't shown to stay at any of these temperatures, by any of the methods."}, "comparison": {"about": "These are calculated steps on ideal slabs, and no forecast of whether or where a film grows, even where the methods agree. A rule that we built on such steps called 22 of 50 published cases of selective deposition rightly (44%), where always saying “no selectivity” gets 25. What follows comes from the same states as the rates above. The precursor's uptake is how often an empty site gains it for at least a second. Where the bound molecule stays that long, every collision is assumed to count, less any that a calculated saddle before that state turns back. Otherwise it's the collisions times the chance of its likeliest reaction that leaves its central atom there. It has a range where a product can fall back or carry that atom off, or where the whole molecule, if it ignored its neighbours, would fill most sites but leaves within a second, as the further step that uses that state up takes a second or no time. Where r²SCAN+rVV10 has a by-product leave within that second, its calculated exit is the further step, and gives no range. By our own criterion the inhibitor stays where a lone molecule takes the layer's form within 100 s at 100 Pa, and then can't return to the gas within a second. A form that loses an H to a metal, or an acidic one to a bare metallic nitride's N or a metal's adsorbed O (whose hop to the metal is assumed), stays instead unless it's over 0.2 eV uphill in free energy, with that H adsorbed or gone as H₂ at 0.1 Pa, and always where we lack the H's energy. The layer is then taken to be complete, unless heat removes one of its molecules, or takes one over the top of a scission on a metal (other than a β hydrogen's), within a second, which may only thin it, and the precursor then has no rate. Nor has it where a form that wouldn't last crosses such a top, or loses one of two fragments other than H, sooner than it returns to the gas. Otherwise, where no form stays the surface is taken to be clean, though a few molecules may still break there, and where only another form does, whose layer wasn't calculated, the precursor has no rate. A layer is full by our own cut-off on what a further molecule gains, and a missing molecule's site is as it was before the inhibitor came. Further bonds, cross-links and reactions of a molecule's leftover ligands are left out, and only a few sorts of loss were searched. A form that has given off a by-product is assumed not to return, though on a hydroxylated oxide it might, by taking a neighbouring OH's proton.", "the_inhibitor's_fate": {"W₂N(001)": {"note": "These leave out its decomposition, which has no calculated rate.", "r²SCAN+rVV10": ["stays unless it decomposes", "stays unless it decomposes", "stays unless it decomposes"], "rev-vdW-DF2": ["stays unless it decomposes", "stays unless it decomposes", "stays unless it decomposes"], "optB88-vdW": ["stays unless it decomposes", "stays unless it decomposes", "stays unless it decomposes"]}, "SiOCH": {"r²SCAN+rVV10": ["doesn't stay by the paths that were found", "doesn't stay by the paths that were found", "doesn't stay"], "rev-vdW-DF2": ["doesn't stay by the paths that were found", "doesn't stay by the paths that were found", "doesn't stay"], "optB88-vdW": ["doesn't stay by the paths that were found", "doesn't stay by the paths that were found", "doesn't stay"], "HSE06-D3(BJ)": ["doesn't stay by the paths that were found", "doesn't stay by the paths that were found", "doesn't stay"], "ωB97M-V": ["doesn't stay by the paths that were found", "doesn't stay by the paths that were found", "doesn't stay"]}}, "log10_of_the_precursor's_uptake_on_W₂N(001)_over_that_on_SiOCH": {"without the inhibitor": {"r²SCAN+rVV10": ["18.8 to 22.8", 18.6, 15.6], "rev-vdW-DF2": ["19.1 to 22.0", 17.8, 15.0], "optB88-vdW": ["14.4 to 18.1", 14.7, 12.4], "spread": [4.7, 3.9, 3.2]}}, "at_250_C": {"the inhibitor": "By r²SCAN+rVV10, on W₂N(001) the inhibitor stays unless it decomposes, and on SiOCH it doesn't stay by the paths that were found. On W₂N(001) the layer's form comes from scission of its N–H bond on the face's metal atoms, but a lone molecule mostly reacts by scission of one of its C–H bonds on the face's metal atoms, from which no way to that form was calculated. On W₂N(001) no rate is given for the layer's loss by heat or H₂. ", "without the inhibitor": "By r²SCAN+rVV10, on W₂N(001) the precursor binds by 4.4 eV and stays, and is assumed to be taken up at every collision, which is an upper limit, as any barrier on its way in is left out. On W₂N(001) its bound state already has a bond far longer than in the gas, and so is partly reacted. On SiOCH the precursor is taken up by reacting (O–H* + Ru(EtCp)₂ → O–Ru(EtCp)* + EtCpH), at under 10^-10 s⁻¹. On SiOCH part of that reaction's way has no calculated top, so the rate may be too high. Its calculated uptake is at least tenfold faster on W₂N(001) by all 3 methods."}}, "run_times": {"about": "Measured hours of all the calculations that this pair draws on, most of which other records share. A card is a GPU.", "programs": ["dft", "dft", "PET-MAD-S 1.6.0", "dft-python", "simple-dftd3 1.7"], "r²SCAN+rVV10": {"core_hours": 2747.95, "card_hours": 0.04}, "rev-vdW-DF2": {"core_hours": 130.91}, "optB88-vdW": {"core_hours": 155.75}, "HSE06-D3(BJ)": {"core_hours": 0.24, "card_hours": 0.1}, "ωB97M-V": {"core_hours": 0.56, "card_hours": 0.22}, "searches, and other runs": {"core_hours": 654.09, "card_hours": 0.21}}}